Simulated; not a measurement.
{"formula": "Ce3WN6", "space_group": "Cmc2_1", "property": "orbital make-up of the electronic states", "method": {"name": "r²SCAN, with Löwdin's projections of the states", "program": "our DFT code", "known_error": "In our tests on 61 crystals, our DFT code and VASP agreed within 0.05 eV on a centre and 1 point on a share nine times in ten, but another choice of orbitals often changes a share by 10 to 60% of itself, and typically moves a centre by 0.1 eV, or by 0.3 for an early metal's d and 0.7 for a metal's p."}, "notes": ["Our DFT code projects the states on free atoms' orbitals, made orthogonal by Löwdin's method, and our own script averages over energy, so counts and shares are approximate.", "A shell's centre is the mean energy of the middle 80% of its filled states, over all its element's atoms, and its marks are the means around their 10% and 90% points. Its count includes its share of the bonds, so a formally empty shell has one too.", "What a shell has below the lowest energy that is counted, as in the 2s bands of N, O and F, is left out, so its count can be short.", "Energies are from the valence-band top, and states are counted down to −12 eV. A shell may have gaps between its marks, so its centre is a mean and needn't be a level. Weight in a distant band can pull a mark far out, and the centre too.", "The shares of the highest filled and the lowest empty state are means over any states that are degenerate with them. Those within 0.3 eV can differ, since a flatter band nearby can outweigh that state.", "The rest of the states lies in shells that aren't named, such as most elements' outer s, or in no orbital, as between the atoms. Most metals' empty p shells aren't projected on, so their neighbours' counts and shares take in part of that weight.", "The d shell of Ce is wide enough to take in part of the neighbours' states, so its weight in the filled states can be too high.", "These states are calculated without spin–orbit coupling, which would split Ce 4f and W 5d.", "The remaining notes are on the crystal's structure and ground state.", "The gap in r²SCAN is typically 20 to 30% too narrow, by our tests."], "values": {"filled_shells": {"Ce 5d": {"electrons_per_atom": 1.7, "centre_eV": -2.46, "lower_mark_eV": -6.8, "upper_mark_eV": -1.0}, "Ce 4f": {"electrons_per_atom": 0.9, "centre_eV": -0.91, "lower_mark_eV": -2.4, "upper_mark_eV": -0.2}, "W 5d": {"electrons_per_atom": 3.5, "centre_eV": -3.5, "lower_mark_eV": -4.1, "upper_mark_eV": -2.0}, "N 2p": {"electrons_per_atom": 3.8, "centre_eV": -1.93, "lower_mark_eV": -3.8, "upper_mark_eV": -0.5}}, "shares_within_0.3_eV_of_the_valence_band_top_percent": {"N 2p": 66, "Ce 4f": 26, "Ce 5d": 3, "W 5d": 1, "the rest": 4}, "shares_within_0.3_eV_of_the_conduction_band_bottom_percent": {"Ce 4f": 96, "Ce 5d": 2, "W 5d": 1, "N 2p": 1}, "shares_of_the_highest_filled_state_percent": {"N 2p": 63, "Ce 4f": 30, "Ce 5d": 3, "W 5d": 1, "the rest": 3}, "shares_of_the_lowest_empty_state_percent": {"Ce 4f": 92, "Ce 5d": 3, "W 5d": 2, "N 2p": 1, "the rest": 2}}, "structure": {"cell": {"a": 9.188, "b": 11.678, "c": 5.597}, "sites": [["Ce", "4a", 0, 0.1023, 0], ["Ce", "8b", 0.1989, 0.3967, 0.0263], ["W", "4a", 0, 0.3038, 0.5681], ["N", "4a", 0, 0.2897, 0.2293], ["N", "4a", 0, 0.45, 0.6928], ["N", "8b", 0.1539, 0.2378, 0.7299], ["N", "8b", 0.1597, 0.0099, 0.2713]], "relaxed_in": "r²SCAN", "starting_structure": "a calculated one from the Alexandria database"}, "ground_state": {"method": "r²SCAN", "program": "our DFT code", "energy_above_hull_meV_per_atom": 0, "magnetic_order": "none"}, "run_times": {"this_property": ["Our DFT code, r²SCAN single point with density of states (20 atoms, 80 k-points, 640-point k-mesh for the density of states): 99 s on 16 vCPUs (Intel Xeon)."]}}